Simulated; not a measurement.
{"formula": "Cs2RbPb2Cl7", "space_group": "I4/mmm", "property": "effective masses", "method": {"name": "r²SCAN+rVV10 without spin–orbit coupling or phonons, as the bare bands' conductivity masses, averaged over each edge's carriers at 300 K", "program": "The DFT code and BoltzTraP2 26.3.1", "known_error": "Without spin–orbit coupling, masses in compounds of Tl, Pb, Bi, Po or At can be far off, and in our tests on two lead chalcogenides were about four times the measured ones or more."}, "notes": ["A carrier's mass is the harmonic mean over directions.", "The distance to the next band is the least at one k-point, among the states within 0.1 eV of the edge.", "Spin–orbit coupling on its heavy atoms can change the masses markedly.", "Values are capped at 50 mₑ. A heavier mass is only rough, and the interpolation's noise can make it far too light.", "Coordinates of k are in the reciprocal axes of the conventional cell.", "The remaining notes are on the crystal's structure and ground state.", "Without spin–orbit coupling, the gap in r²SCAN+rVV10 of a halide of Tl or Pb is typically about 10% too narrow.", "With spin–orbit coupling a gap in r²SCAN+rVV10 is usually too narrow, so it needn't be nearer the real one than the gap without."], "values": {"electron_mass_mₑ": 0.43, "electron_masses_by_direction_mₑ": {"in the ab plane": 0.29, "along c": 6.4}, "electron_density_of_states_mass_mₑ": 0.96, "effective_density_of_conduction_states_at_300_K_per_cm3": 2.3e+19, "conduction_bottom_at": "zone-boundary point k = (0.5, 0.5, 0)", "distance_to_the_next_conduction_band_eV": 0.0, "hole_mass_mₑ": 0.41, "hole_masses_by_direction_mₑ": {"in the ab plane": 0.27, "along c": "over 50"}, "hole_density_of_states_mass_mₑ": 0.86, "effective_density_of_valence_states_at_300_K_per_cm3": 2e+19, "valence_top_at": "zone-boundary point k = (0.5, 0.5, 0)", "distance_to_the_next_valence_band_eV": 0.29}, "structure": {"cell": {"a": 5.593, "c": 28.097}, "sites": [["Cs", "4e", 0, 0, 0.1791], ["Rb", "2a", 0, 0, 0], ["Pb", "4e", 0, 0, 0.3994], ["Cl", "2b", 0, 0, 0.5], ["Cl", "4e", 0, 0, 0.2988], ["Cl", "8g", 0, 0.5, 0.0926]], "relaxed_in": "r²SCAN+rVV10", "starting_structure": "a calculated one from the Alexandria database"}, "ground_state": {"method": "r²SCAN+rVV10", "program": "dft", "energy_above_hull_meV_per_atom": 49, "magnetic_order": "none"}, "notes_on_the_results": {"notes": ["Holes, whose edge lies at the zone-boundary point k = (0.5, 0.5, 0): 0.27 mₑ in the ab plane and over 18000 along c, with a harmonic mean of 0.41. Their density-of-states mass, with all bands and valleys, is 0.86 mₑ. At the edge's own wavevector, the next band lies 0.29 eV lower. Among the states within 0.1 eV of the edge, that vertical distance is no smaller."]}, "run_times": {"this_property": ["r²SCAN+rVV10 single point with band energies, 2 runs (12 atoms, 25 k-points): 7 s (bands at 21 k-points) and 10 s (bands at 1 k-point) on 4 vCPUs.", "r²SCAN+rVV10 single point with band energies, 5 runs (12 atoms, 25 k-points): from 9 s (bands at 117 k-points) to 17 s (bands at 248 k-points) on 16 vCPUs, summing to 62 s.", "BoltzTraP2, band interpolation and Boltzmann transport (12 atoms, 6 bands, 420 irreducible k-points): 7 s on 4 vCPUs (AMD EPYC).", "Together these used 18 vCPU-minutes."]}}